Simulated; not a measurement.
{"material": "amorphous SiO₂/largely crystalline HfO₂ with an oxide layer of 75% Ta and 25% Be", "family": "dipole layers between amorphous silica and largely crystalline hafnia", "design": {"dopant": "Ta", "codopant": "Be", "share": 25}, "added_cations_1e14_per_cm2": {"Be": 1.81, "Ta": 5.44}, "method": "Learned potentials made this structure. NEP89 quenched the two films, and PET-MAD relaxed them, and then, with every mass set to 25 u, melted the middle of the stack at 5000 K, held it at 3200 K for 4.5 ps, cooled it to 1400 K in 9 ps and then to 100 K, and relaxed it. r²SCAN at 500 eV (PAW, Γ point, dipole correction) then relaxed it for up to 12 steps, towards 0.12 eV/Å. Atoms tagged 0 stayed where the potentials put them, and those tagged 2 moved as one body. The undoped stacks' and crystalline oxides' values were calculated beforehand in the DFT code, with the same PAW files. A threshold shift is the vacuum step of a blank, which is the same stack with a layer of HfO₂, less this stack's.", "check_against_measurements": "This method missed its check: for six elements, differences between mean shifts were 0.32 V off, where 0.25 was allowed and predicting no change gives 0.44. That supports a large change's direction, and not its size. The other quantities are unchecked. No measured shift was compared for Be.", "limits": "There is no silicon channel, gate metal or fixed charge, and the layer was put at the interface by hand. The potentials have no explicit long-range electrostatics. PET-MAD's energies favour large dipoles more than r²SCAN's do, so it probably exaggerates differences between layers. The slab's free faces can set its gap. The melt's height is fixed by an assumed volume for each oxide, which the added thickness mostly repeats.", "note": "This is one small glass. Its step scatters from glass to glass by 0.6 to 1.2 V, depending on the layer, so only the mean of many is a prediction. A state's shares are as the DFT code divides it among the atoms, and another division would give other shares.", "zero_of_the_shifts": "The blank only adds HfO₂ to HfO₂, which should shift nothing, yet its vacuum step lies 0.26 ± 0.05 V from that of the stack with no layer, for an unknown cause. So the zero of these shifts is unsure by about that much, and those from the blank were mostly more negative than the measured ones. This layer's mean shift is negative from the blank and positive from the stack with no layer, so the calculation doesn't show which way it moves a threshold.", "threshold_shift_of_all_cells_V": {"mean": -0.051, "standard_error": 0.069, "cells": 128, "mean_from_the_stack_with_no_layer": 0.214}, "r2SCAN": {"vacuum_step_hafnia_less_silica_eV": -0.587, "slab_gap_eV": 3.708, "highest_filled_state_shares": {"Si": 0.0, "O": 0.96, "Hf": 0.04, "Ta": 0.0, "Be": 0.0}, "lowest_empty_state_shares": {"Si": 0.01, "O": 0.37, "Hf": 0.05, "Ta": 0.57, "Be": 0.0}, "threshold_shift_V": -0.264, "largest_force_left_eV_per_angstrom": 0.116, "dopants": {"Be": {"effective_coordination_number": 3.33, "oxygen_bond_angstrom": 1.587, "share_of_its_oxygens_on_Si": 0.29, "share_of_its_oxygens_on_Hf": 0.86}, "Ta": {"effective_coordination_number": 4.54, "oxygen_bond_angstrom": 1.918, "share_of_its_oxygens_on_Si": 0.24, "share_of_its_oxygens_on_Hf": 0.64}}, "Si_O_Si_bridges": 41, "oxygens_on_one_Si": 14, "O_O_bonds": 0}, "structure_from_the_learned_potentials": {"cell_angstrom": [10.5, 10.5, 29.0], "elements": "Si O Si O O O O O O Si O O O O Si Si O Si O Si O O O O Si O Si Si O O Si O O Si Si Si O O O Si O Si O O O Si Si Si Si O O O O O O O O O O O Si Si O O Si O O Si O O O O O O O Hf Hf O O Hf O O O Hf O O Hf O Hf O O Hf O Hf O O Hf Hf O O Hf O O Hf O O O O Hf Hf Hf O O O O O Hf O Hf O O O O O O O O Hf Hf O O O Hf Hf Hf O O O O O O Hf Hf O O Ta O O O O O O Ta Be Ta O O O O O O Ta O O O Ta Be Ta O", "tags": "0001010000110101000111100111100111110110010100100001100100011101111000111121211111212121212121111122121121212222111221222221121112212212122212221111111111111111111111111", "positions_angstrom": [[9.522, 5.212, 6.334], [1.116, 10.161, 7.544], [8.882, 2.516, 6.327], [0.629, 8.643, 12.23], [2.77, 6.05, 5.502], [7.992, 3.066, 12.427], [8.828, 3.955, 5.55], [6.67, 3.954, 8.9], [2.35, 8.626, 5.62], [1.227, 9.735, 5.955], [0.895, 6.2, 12.026], [8.315, 8.426, 12.771], [7.623, 1.512, 6.06], [4.609, 8.404, 9.865], [9.323, 7.994, 6.274], [3.231, 4.526, 9.087], [2.025, 3.406, 5.239], [4.542, 7.228, 8.785], [2.175, 1.933, 7.29], [3.768, 1.062, 10.687], [8.597, 1.467, 10.356], [1.239, 7.775, 9.824], [0.09, 2.736, 11.675], [5.944, 7.46, 7.966], [6.15, 8.318, 6.586], [3.939, 10.254, 11.612], [8.811, 7.344, 17.307], [10.174, 8.065, 9.381], [3.024, 0.548, 9.307], [8.635, 5.38, 7.702], [1.447, 2.0, 5.832], [7.367, 9.741, 10.673], [5.298, 1.716, 10.605], [7.068, 9.379, 12.255], [8.986, 2.816, 11.18], [1.364, 2.752, 10.609], [1.71, 0.561, 5.112], [4.196, 3.278, 9.223], [5.715, 8.44, 12.253], [3.375, 7.465, 6.07], [9.518, 6.581, 5.492], [4.384, 2.655, 15.062], [7.717, 8.217, 6.166], [4.088, 5.842, 9.522], [3.365, 7.484, 7.695], [2.111, 4.739, 6.215], [1.58, 7.534, 11.405], [8.258, 4.146, 8.677], [6.875, 0.624, 7.226], [3.033, 4.495, 7.511], [9.944, 7.774, 7.78], [5.947, 1.948, 17.793], [0.75, 1.76, 9.458], [5.924, 9.937, 6.678], [8.842, 2.826, 7.925], [9.821, 9.621, 9.718], [4.935, 7.755, 5.615], [0.576, 4.932, 6.714], [10.242, 9.147, 5.585], [9.342, 7.176, 10.508], [8.442, 10.476, 9.705], [5.656, 2.666, 9.283], [5.98, 1.523, 8.219], [5.501, 3.307, 14.007], [4.358, 8.708, 11.422], [8.945, 4.093, 10.151], [6.865, 0.143, 13.188], [1.67, 0.915, 8.442], [10.326, 1.927, 5.955], [8.086, 10.448, 8.071], [1.88, 4.173, 9.955], [3.118, 7.724, 11.817], [0.736, 4.054, 13.808], [9.681, 0.506, 18.258], [1.449, 4.704, 23.884], [9.51, 4.009, 16.89], [8.454, 6.149, 22.354], [4.642, 8.862, 19.539], [4.784, 8.087, 15.99], [9.508, 0.044, 16.235], [0.396, 3.374, 18.424], [8.035, 6.17, 20.208], [6.697, 2.313, 21.878], [10.321, 1.927, 19.626], [1.442, 2.26, 23.821], [10.38, 2.194, 15.933], [3.197, 3.556, 23.46], [2.721, 7.397, 17.475], [6.699, 3.563, 23.464], [3.147, 5.175, 18.778], [4.952, 9.954, 23.88], [2.528, 3.758, 17.708], [10.196, 7.556, 21.863], [3.274, 7.143, 19.519], [8.389, 1.277, 20.192], [8.897, 8.677, 16.397], [5.877, 0.225, 17.069], [0.925, 2.076, 14.217], [6.702, 10.283, 22.067], [8.454, 9.961, 23.878], [6.492, 2.073, 19.685], [3.202, 5.027, 22.068], [1.427, 6.608, 20.284], [3.216, 0.224, 19.398], [10.198, 10.282, 22.057], [5.858, 3.902, 19.815], [3.196, 2.306, 21.872], [10.054, 0.212, 14.276], [4.952, 0.898, 22.358], [10.202, 8.81, 23.446], [1.449, 0.894, 22.345], [10.19, 2.31, 21.866], [1.369, 0.919, 20.233], [0.084, 7.117, 14.278], [8.71, 9.035, 20.04], [8.45, 2.268, 23.83], [4.952, 6.145, 22.357], [5.824, 5.513, 17.415], [3.203, 8.808, 23.45], [6.712, 7.561, 21.872], [3.205, 7.554, 21.868], [3.204, 10.279, 22.06], [4.946, 4.706, 23.888], [7.499, 0.432, 15.816], [3.805, 10.257, 17.365], [1.451, 7.513, 23.816], [5.314, 6.487, 20.019], [0.161, 8.184, 19.911], [6.65, 8.267, 19.828], [8.461, 7.517, 23.829], [6.701, 5.034, 22.075], [6.277, 5.76, 14.491], [8.45, 0.902, 22.352], [1.451, 6.14, 22.35], [4.876, 6.056, 15.799], [4.944, 2.263, 23.834], [8.138, 3.856, 18.406], [4.957, 7.514, 23.827], [8.451, 4.711, 23.885], [10.2, 5.028, 22.064], [1.973, 9.022, 19.468], [6.707, 8.811, 23.456], [10.197, 3.557, 23.456], [1.452, 9.954, 23.871], [3.06, 5.843, 14.746], [9.503, 6.993, 12.449], [2.662, 8.538, 14.489], [2.664, 2.102, 11.338], [5.168, 1.186, 15.253], [4.932, 0.973, 20.249], [8.166, 3.653, 15.284], [1.851, 0.421, 13.355], [7.222, 4.219, 13.857], [8.458, 10.348, 19.23], [3.012, 8.808, 16.365], [4.128, 3.787, 16.255], [0.998, 4.855, 16.37], [2.924, 2.001, 18.454], [8.905, 5.887, 16.599], [6.954, 10.131, 18.677], [1.112, 9.669, 16.06], [1.247, 5.608, 14.647], [10.112, 7.385, 18.266], [8.455, 5.576, 12.942], [7.36, 7.392, 18.126], [6.821, 5.265, 19.005], [6.583, 0.698, 14.53], [1.049, 9.442, 13.987], [2.813, 2.378, 14.704]]}, "structure_after_r2SCAN": {"cell_angstrom": [10.5, 10.5, 29.0], "elements": "Si O Si O O O O O O Si O O O O Si Si O Si O Si O O O O Si O Si Si O O Si O O Si Si Si O O O Si O Si O O O Si Si Si Si O O O O O O O O O O O Si Si O O Si O O Si O O O O O O O Hf Hf O O Hf O O O Hf O O Hf O Hf O O Hf O Hf O O Hf Hf O O Hf O O Hf O O O O Hf Hf Hf O O O O O Hf O Hf O O O O O O O O Hf Hf O O O Hf Hf Hf O O O O O O Hf Hf O O Ta O O O O O O Ta Be Ta O O O O O O Ta O O O Ta Be Ta O", "tags": "0001010000110101000111100111100111110110010100100001100100011101111000111121211111212121212121111122121121212222111221222221121112212212122212221111111111111111111111111", "positions_angstrom": [[9.522, 5.212, 6.334], [1.116, 10.161, 7.544], [8.882, 2.516, 6.327], [0.618, 8.771, 12.089], [2.77, 6.05, 5.502], [8.034, 3.106, 12.415], [8.828, 3.955, 5.55], [6.67, 3.954, 8.9], [2.35, 8.626, 5.62], [1.227, 9.735, 5.955], [0.925, 6.316, 12.066], [8.295, 8.56, 12.735], [7.623, 1.512, 6.06], [4.605, 8.433, 9.833], [9.323, 7.994, 6.274], [3.236, 4.537, 9.084], [2.025, 3.406, 5.239], [4.542, 7.228, 8.785], [2.175, 1.933, 7.29], [3.776, 1.088, 10.67], [8.616, 1.478, 10.351], [1.26, 7.786, 9.779], [0.115, 2.732, 11.66], [5.944, 7.46, 7.966], [6.15, 8.318, 6.586], [3.93, 10.283, 11.597], [8.822, 7.686, 17.062], [10.199, 8.104, 9.358], [3.022, 0.55, 9.302], [8.635, 5.38, 7.702], [1.447, 2.0, 5.832], [7.357, 9.756, 10.605], [5.305, 1.734, 10.596], [7.03, 9.462, 12.19], [9.005, 2.829, 11.168], [1.378, 2.776, 10.578], [1.71, 0.561, 5.112], [4.195, 3.285, 9.203], [5.715, 8.478, 12.211], [3.375, 7.465, 6.07], [9.518, 6.581, 5.492], [4.339, 2.89, 14.828], [7.717, 8.217, 6.166], [4.105, 5.845, 9.524], [3.365, 7.484, 7.695], [2.111, 4.739, 6.215], [1.587, 7.627, 11.372], [8.258, 4.146, 8.677], [6.875, 0.624, 7.226], [3.033, 4.495, 7.511], [9.944, 7.774, 7.78], [5.966, 2.341, 17.542], [0.754, 1.782, 9.44], [5.924, 9.937, 6.678], [8.842, 2.826, 7.925], [9.856, 9.664, 9.688], [4.935, 7.755, 5.615], [0.576, 4.932, 6.714], [10.242, 9.147, 5.585], [9.351, 7.233, 10.467], [8.463, 10.494, 9.686], [5.653, 2.672, 9.273], [5.98, 1.523, 8.219], [5.433, 3.51, 13.738], [4.357, 8.744, 11.39], [8.973, 4.097, 10.133], [6.787, 0.26, 13.05], [1.67, 0.915, 8.442], [10.326, 1.927, 5.955], [8.086, 10.448, 8.071], [1.873, 4.207, 9.939], [3.127, 7.759, 11.774], [0.68, 4.245, 13.625], [9.723, 0.828, 18.044], [1.511, 5.098, 23.615], [9.494, 4.298, 16.722], [8.516, 6.542, 22.085], [4.684, 9.233, 19.278], [4.674, 8.235, 15.764], [9.47, 0.358, 16.044], [0.434, 3.733, 18.204], [8.112, 6.556, 19.934], [6.759, 2.707, 21.609], [10.359, 2.289, 19.399], [1.504, 2.654, 23.552], [10.322, 2.479, 15.742], [3.26, 3.95, 23.191], [2.561, 7.822, 17.324], [6.761, 3.957, 23.195], [3.23, 5.584, 18.401], [5.014, 10.348, 23.612], [2.527, 4.102, 17.457], [10.258, 7.95, 21.594], [3.308, 7.519, 19.28], [8.439, 1.631, 19.951], [8.89, 8.965, 16.077], [5.87, 0.602, 16.894], [0.868, 2.296, 14.031], [6.764, 10.677, 21.798], [8.517, 10.354, 23.609], [6.574, 2.514, 19.417], [3.264, 5.421, 21.8], [1.471, 6.968, 20.008], [3.27, 0.601, 19.171], [10.261, 10.676, 21.788], [5.848, 4.297, 19.589], [3.259, 2.7, 21.604], [9.98, 0.502, 14.071], [5.014, 1.291, 22.089], [10.264, 9.203, 23.178], [1.512, 1.288, 22.077], [10.253, 2.704, 21.598], [1.432, 1.332, 19.98], [-0.033, 7.303, 14.167], [8.748, 9.405, 19.816], [8.512, 2.662, 23.561], [5.014, 6.539, 22.088], [5.947, 5.788, 17.135], [3.265, 9.202, 23.182], [6.774, 7.955, 21.603], [3.268, 7.948, 21.599], [3.266, 10.673, 21.791], [5.008, 5.1, 23.62], [7.472, 0.743, 15.616], [3.821, 10.56, 17.125], [1.514, 7.906, 23.547], [5.382, 6.857, 19.741], [0.203, 8.564, 19.649], [6.723, 8.66, 19.576], [8.524, 7.911, 23.56], [6.763, 5.427, 21.806], [6.255, 5.963, 14.247], [8.512, 1.295, 22.083], [1.513, 6.534, 22.081], [4.866, 6.216, 15.564], [5.007, 2.657, 23.565], [8.153, 4.097, 18.296], [5.019, 7.907, 23.558], [8.513, 5.105, 23.616], [10.263, 5.421, 21.795], [2.003, 9.423, 19.299], [6.769, 9.204, 23.188], [10.259, 3.951, 23.187], [1.515, 10.348, 23.602], [3.064, 6.04, 14.47], [9.455, 7.125, 12.409], [2.52, 8.715, 14.301], [2.7, 2.167, 11.284], [5.132, 1.436, 15.039], [5.004, 1.372, 19.97], [8.058, 3.905, 15.202], [1.8, 0.623, 13.165], [7.178, 4.378, 13.71], [8.505, 10.729, 19.017], [2.998, 9.103, 16.145], [4.138, 4.073, 15.985], [0.994, 5.118, 16.109], [2.958, 2.344, 18.163], [8.898, 6.17, 16.473], [7.024, 10.508, 18.438], [1.088, 10.035, 15.842], [1.25, 5.835, 14.364], [10.14, 7.815, 17.986], [8.42, 5.674, 12.784], [7.374, 7.768, 17.876], [6.842, 5.641, 18.785], [6.54, 0.922, 14.347], [0.956, 9.689, 13.818], [2.772, 2.599, 14.517]]}, "run_times": ["melt and quench of 2 cells with the learned potential PET-MAD, 64 runs (169 atoms): 2,091 to 5,476 s each on 4 vCPUs (AMD EPYC, Intel Xeon).", "r²SCAN relaxation, 128 runs (169 atoms): 141 to 1,250 s each on 16 vCPUs (AMD EPYC, Intel Xeon).", "HSE06 single point, 4 runs (169 atoms): 439 to 1,078 s each on 16 vCPUs (AMD EPYC, Intel Xeon)."]}